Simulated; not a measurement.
{"formula": "SiP2O7", "space_group": "Pa-3", "property": "the optical frequencies, with the atoms that move in each", "method": {"name": "lattice dynamics at Γ, starting from the crystal as relaxed in AM05", "program": "VASP 6.6.1", "run_in": "AM05", "as_run": ["VASP calculated the vibrations at Γ from displacements in AM05, for the relaxed crystal."], "in_general": "The harmonic frequencies at the zone centre of the primitive cell are calculated in the ground state's own method and magnetic order, for a metal or an insulator. They leave out the longitudinal shift, anharmonicity and the rest of the zone, so they can't show that a crystal is stable. Against 15 or more crystals' measurements, r²SCAN's and HSE06's highest frequency was typically 2 or 3% off, more if soft. Our DFT code gives the force constants, or VASP the forces on displaced atoms, from which our own scripts take them. The scripts impose the crystal's symmetry and the acoustic sum rule, and find the modes.", "caveats": ["This is the small average cell, with straight P–O–P links. The real cubic crystal has a cell 27 times as large, in which most are bent."]}, "notes": ["VASP calculated the vibrations at Γ from displacements in AM05, for the relaxed crystal."], "structure": {"cell": {"a": 7.706}, "sites": [["Si", "4a", 0, 0, 0], ["P", "8c", 0.381, 0.381, 0.381], ["O", "4b", 0.5, 0.5, 0.5], ["O", "24d", 0.0609, 0.6951, 0.399]], "relaxed_in": "AM05", "starting_structure": "a calculated one from the Materials Project"}, "values": {"lowest_optical_vibration_at_Γ_in_cm⁻¹": 92, "highest_vibration_at_Γ_without_the_longitudinal_shift_in_cm⁻¹": 1331}, "notes_on_the_results": {"notes": ["Optical vibrations at Γ in cm⁻¹, each with the element that has the largest share of its kinetic energy: 92 (×2, 85% O), 99 (×3, 99% O), 109 (×3, 85% O), 113 (75% O), 132 (×3, 92% O), 181 (70% O), 198 (×3, 72% O), 219 (×3, 94% O), 233 (×2, 86% O), 240 (×2, 65% O), 241 (92% O), 258 (×3, 81% O), 262 (×3, 90% O), 314 (×3, 58% O), 353 (×3, 85% O), 362 (×3, 55% O), 367 (×3, 87% O), 368 (97% O), 380 (×2, 93% O), 385 (×2, 63% O), 391 (×3, 88% O), 414 (×3, 88% O), 417 (×2, 91% O), 419 (×3, 59% O), 421 (50% O), 421 (×3, 83% O), 426 (×3, 64% O), 530 (×2, 57% O), 545 (×3, 67% O), 558 (×3, 50% P), 593 (54% Si), 613 (×3, 53% Si), 638 (×3, 43% Si), 648 (×2, 43% Si), 663 (×3, 40% Si), 689 (80% P), 706 (×3, 74% P), 1036 (82% O), 1037 (×3, 81% O), 1118 (×2, 63% O), 1121 (×3, 62% O), 1164 (×3, 87% O), 1173 (×3, 92% O), 1175 (96% O), 1177 (×3, 68% O), 1181 (×2, 64% O), 1192 (×3, 66% O), 1224 (91% O), 1331 (×3, 69% O). In a polar crystal these are the transverse frequencies.", "Each element's frequency in cm⁻¹, if one of its atoms moved in every primitive cell, all in step, with the other atoms held, as a root mean square over sites and directions: Si 521, P 755 and O 662. The root mean square of all the frequencies at Γ, with the three acoustic ones as zero, is 670 cm⁻¹."]}, "run_times": {"this_calculation": ["VASP, AM05 forces in one displaced cell for Γ phonons, 10 runs (40 atoms, 3×3×3 k-mesh): 3.2 to 6.3 min each on 16 vCPUs, summing to 46 min."]}}